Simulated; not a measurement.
{"formula": "LiCuSe", "space_group": "Pnma", "property": "effective masses", "method": {"name": "r²SCAN without spin–orbit coupling or phonons, as the bare bands' conductivity masses, averaged over each edge's carriers at 300 K", "program": "The DFT code and BoltzTraP2 26.3.1", "known_error": "In our tests against HSE06 with spin–orbit coupling, r²SCAN's mean masses were 8% off for the electrons of 12 semiconductors and 13% off for the holes of nine, which were mostly too light."}, "notes": ["A carrier's mass is the harmonic mean over directions.", "The distance to the next band is the least at one k-point, among the states within 0.1 eV of the edge.", "The remaining notes are on the crystal's structure and ground state.", "r²SCAN puts Cu's and Ag's filled d levels too high, so such a compound's gap is typically 0.6 to 1.1 eV too narrow, and can close."], "structure": {"cell": {"a": 6.639, "b": 3.892, "c": 7.254}, "sites": [["Li", "4c", 0.038, 0.25, 0.176], ["Cu", "4c", 0.1173, 0.25, 0.5545], ["Se", "4c", 0.2483, 0.25, 0.8767]], "relaxed_in": "r²SCAN", "starting_structure": "a calculated one from the Alexandria database"}, "values": {"electron_mass_mₑ": 0.21, "electron_masses_by_direction_mₑ": {"along a": 0.18, "along b": 0.2, "along c": 0.29}, "electron_density_of_states_mass_mₑ": 0.21, "effective_density_of_conduction_states_at_300_K_per_cm3": 2.5e+18, "conduction_bottom_at": "Γ", "distance_to_the_next_conduction_band_eV": 0.63, "hole_mass_mₑ": 0.71, "hole_masses_by_direction_mₑ": {"along b": 0.27, "along c": 3.4, "along a": 4.3}, "hole_density_of_states_mass_mₑ": 1.9, "effective_density_of_valence_states_at_300_K_per_cm3": 6.5e+19, "valence_top_at": "Γ", "distance_to_the_next_valence_band_eV": 0.08}, "ground_state": {"method": "r²SCAN", "program": "dft", "energy_above_hull_meV_per_atom": 29, "magnetic_order": "none"}, "run_times": {"this_property": ["r²SCAN single point with band energies, 3 runs (12 atoms, 54 k-points): from 5 s (bands at 1 k-point) to 15 s (bands at 63 k-points) on 4 vCPUs (Intel Xeon), summing to 33 s.", "r²SCAN single point with band energies, 4 runs (12 atoms, 54 k-points): from 9 s (bands at 245 k-points) to 17 s (bands at 320 k-points) on 16 vCPUs (Intel Xeon), summing to 53 s.", "BoltzTraP2, band interpolation and Boltzmann transport (12 atoms, 5 bands, 482 irreducible k-points): 20 s on 4 vCPUs (AMD EPYC).", "Together these used 18 vCPU-minutes."]}}